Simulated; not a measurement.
{"fragment": "Al(CH3CH(CH2)CH3)3", "formula": "AlC12H27", "covered_by": "acac*, 2 in the cell, or 1.2 a nm²", "abbreviations": {"CH3CH(CH2)CH3": "isobutyl, C4H9", "acac": "acetylacetonate, C5H7O2"}, "face": "NiAl(110)", "about": "Part of a network of reactions for the thermal atomic layer deposition of NiAl on itself. The slab was cut from the crystal at rev-vdW-DF2's lattice (a = 2.881 Å), and is 6.2 Å thick, with its lowest 50% of atoms held and Al and Ni outermost. In rev-vdW-DF2 it had the lowest surface energy of 8 endings of 5 low-index faces that aren't polar, each in its smallest cell, at chemical potentials midway between those of the film's equilibria with its two neighbouring solids. In rev-vdW-DF2's tests of this slab with Cl, CO and an adatom, a finer k-mesh than the energies' moved an energy of adsorption by up to 0.02 eV (1.2%), a wider cell (where the site was the same) by 0.01 eV (1.1%), and more held layers by 0.04 eV (2.9%), where the percentages are of those energies' mean size.", "method": "Plane-wave PAW DFT in our DFT code. rev-vdW-DF2 made the structures and vibrations, from starts that learned potentials proposed, and r²SCAN+rVV10, optB88-vdW and RPBE are single points on those structures. optB88-vdW is close kin to rev-vdW-DF2, so their agreement shows little. RPBE has no dispersion, so it binds large fragments too weakly, to the slab and to each other. A star marks what is adsorbed. Energies are electronic, with no zero-point energy unless they say so. PET-MAD ran with D3 dispersion. The slab is Al56Ni56, with its lowest 56 atoms held, in a cell of 1.64 nm² by 27.5 Å, with a dipole correction. Its k-mesh is 2×2 shifted for structures and 3×3 for energies, which are extrapolated from a Gaussian smearing of 0.2 eV. Each energy had a search for lower electronic states. rev-vdW-DF2's also tested for a magnet, and the other methods have spin only where it found one. In a bond or a structure the slab's atoms are marked (s) and the layer's (l), and z is from the slab's highest atom under the layer alone. Atoms count as bonded within 1.22 times the sum of their covalent radii plus 0.1 Å, and hollows of different stacking aren't told apart. Wavenumbers are with the slab held still, so by the reduced mass the stretch of a bond to one of its atoms is too low, by up to about half where that atom is much the lighter. The layer is held still too, so the stretch of a heavy atom's bond to one of its light atoms can be several times too low. The layer's copies are spectators, and whatever the equation names is added to them. Every structure has that same count, which stay whole on the slab but are arranged anew, and its energy is taken against the layer alone, as its own search arranged it, which needn't be the lowest way. What is added can squeeze the spectators into the rest of a small cell, which can cost more than on a wide face at this coverage. Only a metal atom that is added, bare or in a complex, may bond to spectators, and not if one of its ligands is their like. Any other bond to one counts as another species, and so as another step. Whether such a layer would form, or last at a process's temperature, isn't tested here.", "the_layer_alone_in_rev-vdW-DF2": {"copies_by_their_bonds": {"O to 1 Al (×2)": 2}}, "known_errors": ["Against 9 binding energies of H, O and small molecules on Ru, Rh and Ir, derived from measurements, the mean absolute error was 0.33 eV (29% of the mean size) in rev-vdW-DF2, 0.49 (43%) in r²SCAN+rVV10, 0.33 (29%) in optB88-vdW and 0.29 (25%) in RPBE. In rev-vdW-DF2, all of them were too strong. RPBE's error is mostly that of NH₃ and two alkanes, which it binds too weakly or not at all. In rev-vdW-DF2, 7 differences between them of over 0.2 eV (0.61 on average) were 25% off, and 100% had the right sign. So rev-vdW-DF2 missed our pass mark (0.2 eV and 25%, with differences under 50% off and 85% right in sign). Trends between faces are barely tested. No measured case had a halogen, a precursor or a large ligand, or was on Mo or a compound.", "In all 26 whole reactions that were checked against tabulated enthalpies (of metal halides, carbonyls and RuO₄), all four methods put the way from the gaseous precursor to the film too far uphill, by a mean 1.6 to 1.9 eV a molecule (47% to 57% of the mean size). Their spread doesn't show this error, and how it's shared among the steps is unknown.", "That check is of clean faces. Among spectators only two values were checked, water's binding among O on Ru and CO's barrier to burning among O on Rh (with 0.44 of a layer, against the measured 0.5), and the mean absolute error was 0.18 eV (20% of the mean size) in rev-vdW-DF2, 0.33 (37%) in r²SCAN+rVV10, 0.18 (21%) in optB88-vdW and 0.27 (30%) in RPBE. These are too few for a pass.", "A lower arrangement may exist. A fragment that is no step's reactant has seldom had such a start.", "Of 161 random states and tops on covered faces, a search twice as long from another seed found one lower by over 0.1 eV for 29 (18%), by 1.12 eV at most, and only a higher one for 25. It found one for 1 of the 2 that had none.", "In 14 random cases with no spin in the narrower cells, VASP's r²SCAN+rVV10 gave the saddles' heights over their two ends within 0.008 eV of this program's on average (1.0% of their mean size), and 0.04 eV at worst."], "search": "The learned potential PET-MAD relaxed 56 starts, and then 32 changes to the lowest. The starts brought the free molecule down onto the layer or into a hole in it, or took its poses from the clean face, so a lower form may lie behind a barrier. One more had DFT's state on the clean face, held while the spectators settled. Another learned potential relaxed the lowest again. DFT relaxed 6 of the proposed structures.", "reaction": "Al(CH3CH(CH2)CH3)3(g) → Al(CH3CH(CH2)CH3)3*", "its_energy_eV": {"covered": {"rev-vdW-DF2": -1.31, "r²SCAN+rVV10": -1.49, "optB88-vdW": -1.49, "RPBE": 1.72, "range": "3.21 eV, 214% of their mean size (0.18 eV without RPBE)", "signs": "differ, but only by RPBE's"}}, "entrance": "PET-MAD pressed the molecule through the layer onto the slab and lifted it off in several ways, and DFT relaxed only the highest point of the lowest one or two, with the height of its centre held and springs that keep its bonds from stretching far, which can raise it. A point whose layer then moved by over 0.8 Å is passed over, so the easiest way in may be lower. It lay 5.8 Å from the slab, and at -0.21 eV against the free molecule in rev-vdW-DF2. So no clear barrier over the gas was seen, but the potential may hide one further in. The layer moved by up to 0.3 Å in that relaxation, so a point further in may lie higher.", "in_rev-vdW-DF2": {"bonded": "Al to 1 Al and 1 Ni; C to 1 Al", "bonds_to_the_slab_Å": {"Al1–Ni(s)": [2.45], "Al1–Al(s)": [2.87], "C15–Al(s)": [2.12]}, "own_bonds_Å": {"Al1–C2": 2.01, "C2–C5": 1.53, "C5–C7": 1.53, "C5–C11": 1.53, "Al1–C15": 2.52, "C15–C18": 1.54, "C18–C20": 1.53, "C18–C24": 1.52, "Al1–C28": 2.0, "C28–C31": 1.54, "C31–C33": 1.53, "C31–C37": 1.53}, "bader_charge_e": -0.22, "bader_charges_e": {"Al1": 2.07, "C2": -0.65, "C5": 0.06, "C7": 0.02, "C11": 0.02, "C15": -0.69, "C18": 0.07, "C20": 0.02, "C24": 0.02, "C28": -0.66, "C31": 0.09, "C33": 0.02, "C37": 0.03}, "work_function_eV": {"the_layer_alone": 3.7, "with_it": 3.96}, "to_the_nearest_spectators_Å": ["H32–H(l) 2.08", "H27–H(l) 2.43"], "structure_Å": "Al1 0.00 0.00 2.10; C2 -0.87 -1.53 3.07; H3 -0.39 -2.48 2.76; H4 -0.62 -1.42 4.15; C5 -2.39 -1.66 2.90; H6 -2.59 -1.70 1.80; C7 -2.93 -2.96 3.49; H8 -2.73 -3.02 4.57; H9 -4.02 -3.04 3.33; H10 -2.46 -3.84 3.01; C11 -3.17 -0.46 3.43; H12 -3.08 -0.38 4.53; H13 -2.81 0.49 3.00; H14 -4.24 -0.55 3.19; C15 2.44 -0.58 2.31; H16 2.99 0.38 2.30; H17 1.73 -0.43 3.15; C18 3.36 -1.72 2.80; H19 3.96 -2.09 1.94; C20 4.37 -1.21 3.84; H21 5.01 -0.42 3.41; H22 3.86 -0.80 4.73; H23 5.03 -2.03 4.18; C24 2.54 -2.88 3.34; H25 3.18 -3.70 3.69; H26 1.91 -2.55 4.19; H27 1.88 -3.29 2.56; C28 0.23 1.78 2.99; H29 -0.64 2.36 2.61; H30 1.11 2.22 2.49; C31 0.34 2.04 4.51; H32 0.53 3.13 4.64; C33 1.52 1.32 5.16; H34 1.65 1.65 6.21; H35 2.47 1.53 4.63; H36 1.37 0.23 5.17; C37 -0.95 1.73 5.26; H38 -1.16 0.65 5.25; H39 -0.89 2.04 6.31; H40 -1.82 2.24 4.80; Al(s) 2.06 -0.69 0.23; Ni(s) -0.28 0.15 -0.33; H(l) 0.05 4.35 3.03; H(l) 0.06 -4.85 2.96"}, "notes": ["So that value says nothing of the layer's effect, and isn't given."], "run_times": ["a search for a fragment's layers with the learned potential PET-MAD (224 atoms): 5,037 s on 16 vCPUs (AMD EPYC).", "anneals by molecular dynamics, and relaxations with a learned potential, and not DFT (140 atoms): 104 s on one shared H100.", "relaxations with a learned potential, and not DFT, 2 runs (140 to 180 atoms): 3 to 4 s each on one shared H100.", "rev-vdW-DF2 relaxation of a slab in our DFT code, 10 runs (140 to 180 atoms): 258 to 972 s each on 16 vCPUs (AMD EPYC, Intel Xeon).", "rev-vdW-DF2 single point on a slab in our DFT code, with a search for lower electronic states, 5 runs (140 to 180 atoms): 70 to 707 s each on 16 vCPUs (AMD EPYC, Intel Xeon).", "a search for a fragment's poses with the learned potential PET-MAD (152 atoms): 2,747 s on 16 vCPUs (AMD EPYC).", "a search for a fragment's poses among spectators with the learned potential PET-MAD (180 atoms): 3,819 s on 16 vCPUs (Intel Xeon).", "a search for spectators' places around a held fragment with the learned potential PET-MAD (180 atoms): 274 s on 16 vCPUs (AMD EPYC).", "r²SCAN+rVV10 single point on a slab in our DFT code, with a search for lower electronic states, 4 runs (140 to 180 atoms): 328 to 886 s each on 16 vCPUs (AMD EPYC, Intel Xeon).", "optB88-vdW single point on a slab in our DFT code, with a search for lower electronic states, 4 runs (140 to 180 atoms): 90 to 350 s each on 16 vCPUs (AMD EPYC, Intel Xeon).", "RPBE single point on a slab in our DFT code, with a search for lower electronic states, 4 runs (140 to 180 atoms): 65 to 160 s each on 16 vCPUs (AMD EPYC, Intel Xeon).", "rev-vdW-DF2 force constants of an adsorbate by finite differences in our DFT code, 7 runs (180 atoms): 1,151 to 4,263 s each on 16 vCPUs (AMD EPYC, Intel Xeon).", "rev-vdW-DF2 relaxation with a molecule's height held in our DFT code, with the learned potential PET-MAD choosing the steps, 2 runs (180 atoms): 536 to 934 s each on 16 vCPUs (AMD EPYC, Intel Xeon).", "a run of our DFT code that needed more memory, 2 runs (140 to 180 atoms): 292 to 725 s each on 16 vCPUs (AMD EPYC, Intel Xeon).", "rev-vdW-DF2 single point on a slab in our DFT code, with a search for lower electronic states, 2 runs (140 to 180 atoms): 499 to 607 s each on 32 vCPUs (AMD EPYC, Intel Xeon)."]}